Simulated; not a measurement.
{"series": "On bare CoO(100), one Co atom takes one hfac after another", "what_changes": "their number", "about": "These values are gathered from the members' own records, and the series may have further members that aren't given here. A pair of members is compared in the methods that have both. The methods disagree on it if two put it in opposite orders, each by more than any stated margin, and it's otherwise too close to tell if one is within that margin. Signs are counted likewise. A percentage is null where the mean size is within the margin. Agreement between methods doesn't show that they're right.", "quantities": [{"quantity": "the energy to take up the last ligand from its acid, in eV", "methods_and_checks": ["A model of a step in thermal atomic layer etching. Materials and reagents are varied systematically, so this pair needn't be a known or workable etch. Each value is the energy of its equation's right side less the left, so a large positive one is a very unfavourable step. What isn't in square brackets is a gas. Each gas is the one written molecule, though some would condense or form dimers, as those of Al and Ga do strongly. Plane-wave PAW DFT, with no zero-point terms. Learned potentials proposed the structures, r²SCAN+rVV10 converged them, and any other method is a single point on those. RPBE has no dispersion term, so can put a state that dispersion binds, as it does a large adsorbed molecule, far too high. This sort missed our check against whether acetylacetone etches oxide powders continuously, a little or not at all, which tests only an order. Over 9 cases, the energy of an atom's whole removal from one flat face in r²SCAN+rVV10 put 7 of 20 like pairs (35%) in the measured order, where the mark was 75% and chance gives 50%. So these energies alone don't tell which oxides an acid etches. No other acid was tested. Split afterwards, 4 of 6 pairs of one valence were right, but only 3 of the other 14. The likely reason is that these energies lack the entropy of the gas that is used up, and so favour a metal that takes more ligands. With two or more ligands on the atom, one search alone can miss a far lower form. "], "members": [{"member": "1", "note": "[surface] + Hhfac → [Co with 1 hfac, 1 H]. hfac is hexafluoroacetylacetonate. HSE06-D3(BJ) and rev-vdW-DF2 are less sure here.", "r²SCAN+rVV10": -2.08, "HSE06-D3(BJ)": -1.63, "rev-vdW-DF2": -1.51}, {"member": "2", "note": "[Co with 1 hfac, 1 H] + Hhfac → [Co with 2 hfac, 2 H]. With 2 hfac, a form with a ligand on a neighbouring atom may lie lower. hfac is hexafluoroacetylacetonate. HSE06-D3(BJ) and rev-vdW-DF2 are less sure here. Its own record lists a doubt.", "r²SCAN+rVV10": -1.96, "HSE06-D3(BJ)": -1.39, "rev-vdW-DF2": -2.09}]}]}